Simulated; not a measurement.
{"formula": "CdSiP2", "space_group": "I-42d", "property": "the optical frequencies, with the atoms that move in each", "method": {"name": "lattice dynamics at Γ, starting from the crystal as relaxed in HSEsol", "program": "our DFT code", "run_in": "HSEsol", "as_run": ["Our DFT code calculated the vibrations at Γ by perturbation theory in HSEsol, for the relaxed crystal. The force constants come from a coarser k-mesh than usual, and are corrected by the change that r²SCAN shows between the two."], "in_general": "The harmonic frequencies at the zone centre of the primitive cell are calculated in the ground state's own method and magnetic order, for a metal or an insulator. They leave out the longitudinal shift, anharmonicity and the rest of the zone, so they can't show that a crystal is stable. Against 15 or more crystals' measurements, r²SCAN's and HSE06's highest frequency was typically 2 or 3% off, more if soft. Our DFT code gives the force constants, or VASP the forces on displaced atoms, from which our own scripts take them. The scripts impose the crystal's symmetry and the acoustic sum rule, and find the modes."}, "notes": ["Our DFT code calculated the vibrations at Γ by perturbation theory in HSEsol, for the relaxed crystal. The force constants come from a coarser k-mesh than usual, and are corrected by the change that r²SCAN shows between the two."], "structure": {"cell": {"a": 5.638, "c": 10.447}, "sites": [["Cd", "4a", 0, 0, 0], ["Si", "4b", 0, 0, 0.5], ["P", "8d", 0.2944, 0.25, 0.125]], "relaxed_in": "HSEsol", "starting_structure": "a calculated one from the Open Quantum Materials Database"}, "values": {"lowest_optical_vibration_at_Γ_in_cm⁻¹": 70, "highest_vibration_at_Γ_without_the_longitudinal_shift_in_cm⁻¹": 499}, "notes_on_the_results": {"notes": ["Optical vibrations at Γ in cm⁻¹, each with the element that has the largest share of its kinetic energy: 70 (×2, 82% Cd), 92 (92% Cd), 115 (37% Cd), 159 (×2, 35% Cd), 254 (×2, 49% P), 291 (×2, 86% P), 305 (100% P), 305 (85% P), 319 (61% P), 333 (100% P), 394 (100% P), 460 (66% Si), 463 (×2, 62% Si), 498 (×2, 53% Si), 499 (55% P). In a polar crystal these are the transverse frequencies.", "Each element's frequency in cm⁻¹, if one of its atoms moved in every primitive cell, all in step, with the other atoms held, as a root mean square over sites and directions: Cd 126, Si 385 and P 334. The root mean square of all the frequencies at Γ, with the three acoustic ones as zero, is 311 cm⁻¹."]}, "run_times": {"this_calculation": ["Our DFT code, HSEsol DFPT Γ-point phonons with their ground state (8 atoms, 75 k-points): 5.8 min on 32 vCPUs (AMD EPYC).", "Our DFT code, r²SCAN DFPT Γ-point phonons with their ground state, 2 runs (8 atoms): 23 s (75 k-points) and 43 s (5×5×5 k-mesh) on 16 vCPUs (AMD EPYC).", "Together these used 3.4 vCPU-hours."]}}